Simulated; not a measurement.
{"film": "amorphous In–Ga–Zn oxide (In:Ga:Zn = 1:2:1)", "defect": "two H in an oxygen vacancy", "method": "Plane-wave PAW DFT in VASP 6.6.1, with the potentials In_d, Ga_d_GW, Zn, O and H, at 450 eV, in a periodic amorphous cell of about 72 metal atoms, made self-consistent at the one k-point (¼, ¼, ¼). Each run begins with a rough one in PBEsol, which in a charged cell gives a BRMIX warning, as it starts from neutral atoms. Every run is a single point at a structure that r²SCAN relaxed in our DFT code, in a cell that a learned potential had quenched. A defect's structure is a minimum from a search about one site. It needn't be the lowest there, nor its charge the stable one. The cell has one defect for about 100 O, and a uniform background cancels any charge. Its O are matched to the perfect film's by the least movement, which also names any vacant site, and a distance from the defect is from the nearest of that site and its H. r²SCAN and LAK are meta-GGAs, and HSE06 is a screened hybrid. A quadrupole coupling, as NMR sees it, is C_Q = eQV_zz/h, where V_zz is the largest principal value in size of the electric field gradient at the nucleus, with the atoms at rest and no spin. η is that tensor's asymmetry, from 0 to 1, and near 1 the sign of C_Q means little. Q is 2.85783 for ²H, −25.58 for ¹⁷O, 772 for ¹¹⁵In, 107 for ⁷¹Ga and 122 for ⁶⁷Zn, in mb (Pyykkö, Mol. Phys. 116, 1328, 2018), the last good to 8%. The cores are frozen, so their polarisation is left out. The atoms described are any H, any hydroxyl's O, the nearest metal to any H on metal and, where electrons are trapped, the nearby metal or pair of metals whose spheres gain most s electrons in r²SCAN. Beside an H, those must also match the metals that hold the electrons in our DFT code. If that leaves no O or no metal, the most changed one is added, which is that within 4 Å whose 1s level the defect moves most, up or down. In, Ga and Zn count as bonded to O within 2.65, 2.35 and 2.5 Å, and to H within 2.45, 2.2 and 2.25, and H to O within 1.3.", "film's_making": "The film is modelled by 8 cubic, periodic and stoichiometric cells of 171 atoms, with no surface and no hydrogen of their own. A learned potential cooled each from a melt, at 10 K/ps from 1,900 to 700 K, at no pressure. r²SCAN relaxed the cells to zero pressure, though a cube keeps a shear stress of about 1 GPa, and aged them: it put a vacancy (neutral, and +2) or a proton at each O, or a hydride beside each metal atom, relaxed, undid that and relaxed again, and kept any form that was over 0.04 eV lower with no O–O or metal–metal bond. A wider search can still find lower ones. A sputtered or ALD film isn't made so, and its structure may differ.", "known_errors": "Against PySCF's r²SCAN with all electrons in 11 small molecules, the gradients at In, Ga and Zn were on average 10 to 12% too small with the usual potentials, and 2 to 4% with semicore ones, which free the next s and p shells. With either they were about 4% too small at O, and 3% too large at H. In four cells of amorphous InGaZnO₄, semicore potentials raised In's by 10%, Ga's by 9% and Zn's by 4%. No value here is corrected for that. In five defects' cells with the usual potentials, a cutoff of 600 eV or four k-points moved an element's in r²SCAN by under 1% on average. No larger cell was tried, and no second code has repeated a film.", "lab_check": "Against seven measured couplings of Zn, Ga and O in crystalline oxides and hydroxides, r²SCAN's median miss was 20%, which misses our bar of 15%, LAK's 20% and HSE06's 18%. r²SCAN's were 20 to 26% too small at three Ga, 43% at the one Zn, and up to 17% too large at three O. With semicore potentials, which we tried afterwards, its median miss was 18%. We found none at In or H, or in a film.", "series": "Quadrupole couplings: pairs of H in oxygen vacancies in amorphous In–Ga–Zn oxide (In:Ga:Zn = 1:2:1)", "cell": {"name": "cell 8, site 113", "atoms_with_no_defect": "In18 Ga36 Zn18 O99", "side_Å": 12.93, "film's_density_g/cm³": 5.66}, "charge": "+2", "hydrogen_is": "one H on metal and a hydroxyl", "metals_about_the_vacant_site_in_the_perfect_film": "Ga2Zn", "atoms_within_4_Å_of_the_defect_or_described_below,_by_their_numbers_in_this_cell,_xyz_in_Å": "the vacant site: 0.23 0.20 0.36; H 170: 0.00 0.00 0.00; H 171: -0.79 -0.06 2.65; O 157: -0.49 0.87 2.46; Ga 30: -0.22 1.45 -0.67; O 84: -1.59 -1.46 3.32; Zn 57: 0.65 -1.72 -0.47; Ga 39: -3.08 -0.23 3.20; Ga 45: 1.19 1.17 3.14; O 108: 2.44 -0.70 -0.64; O 77: -2.97 -0.47 1.30; O 134: 0.31 1.10 -2.41; Zn 71: -1.92 -2.31 1.65; Zn 70: -1.41 2.64 3.14; O 147: 0.83 2.94 -0.27; O 131: -1.95 2.09 -0.60; Ga 44: 3.08 -0.10 1.01; O 122: -0.72 -2.87 0.28; O 143: 2.53 1.42 1.89; O 75: -3.31 1.69 2.85; Zn 68: -0.59 -2.48 4.61; Zn 66: 2.05 0.47 -2.36; O 101: 2.02 0.03 4.28; O 148: -2.84 0.22 5.17; O 138: 2.44 -1.54 2.01; O 92: 0.63 2.77 3.83; O 76: -2.65 -1.58 -1.58; O 93: 0.35 -2.66 -2.39; In 2: -3.45 1.49 0.66; O 151: -0.60 -1.55 6.28; O 82: 1.86 -3.50 -0.22", "about_this_form": ["The film doesn't go back once this defect is undone, so its changes include a lasting rearrangement."], "nuclei": [{"nucleus": "²H of atom 170", "is": "an H on metal", "neighbours_(and_how_many_O_each_metal_has)": "Ga at 1.62 Å (3 O), Zn at 1.90 Å (4 O); nearest O at 2.62 and 2.65 Å", "C_Q_MHz": {"r²SCAN": 0.076, "LAK": 0.079, "HSE06": 0.078}, "η": {"r²SCAN": 0.11, "LAK": 0.11, "HSE06": 0.11}}, {"nucleus": "²H of atom 171", "is": "a hydroxyl's H", "neighbours_(and_how_many_O_each_metal_has)": "nearest O at 0.989 and 1.75 Å; its O has Ga at 1.84 Å (4 O), Zn at 2.11 Å (5 O)", "C_Q_MHz": {"r²SCAN": 0.219, "LAK": 0.218, "HSE06": 0.219}, "η": {"r²SCAN": 0.12, "LAK": 0.13, "HSE06": 0.12}}, {"nucleus": "¹⁷O of atom 157", "is": "a hydroxyl's O", "neighbours_(and_how_many_O_each_metal_has)": "Ga at 1.84 Å (4 O), Zn at 2.11 Å (5 O); H at 0.989 Å", "from_the_defect_Å": 0.99, "in_the_perfect_film": "Ga at 1.83 Å (4 O), Ga at 1.95 Å (6 O), Zn at 1.98 Å (5 O)", "moved_from_there_Å": 0.65, "in_the_perfect_film_in_r²SCAN": {"C_Q_MHz": -5.42, "η": 0.9}, "C_Q_MHz": {"r²SCAN": 5.81, "LAK": 5.68, "HSE06": 5.92}, "η": {"r²SCAN": 0.75, "LAK": 0.84, "HSE06": 0.74}}, {"nucleus": "⁷¹Ga of atom 30", "is": "the nearest metal to an H on metal", "neighbours": "O at 1.84, 1.85 and 1.86 Å; H at 1.62 Å; nearest metal Zn at 3.00 Å", "from_the_defect_Å": 1.62, "in_the_perfect_film": "O at 1.83, 1.84, 1.84 and 1.84 Å; nearest metal Zn at 3.01 Å", "moved_from_there_Å": 0.22, "in_the_perfect_film_in_r²SCAN": {"C_Q_MHz": -3.4, "η": 0.98}, "C_Q_MHz": {"r²SCAN": 11.9, "LAK": 11.9, "HSE06": 12.3}, "η": {"r²SCAN": 0.86, "LAK": 0.86, "HSE06": 0.85}}], "other_atoms_within_4_Å": {"columns": "the atom (and its neighbours), its distance from the defect in Å, C_Q in MHz in the perfect film in r²SCAN, the same here in r²SCAN, LAK and HSE06, and η here in r²SCAN", "rows": ["O 84 (GaZn2) 1.75 4.75 -3.58 -3.39 -3.72 0.94", "Zn 57 (4 O and 1 H, was 4 O) 1.90 23.8 -23.0 -23.5 -24.1 0.70", "Ga 39 (5 O, was 6 O) 2.36 -8.4 8.3 8.4 8.6 0.43", "Ga 45 (4 O) 2.38 -18.3 -15.1 -15.0 -15.8 0.32", "O 108 (Ga2Zn2, was Ga2Zn) 2.58 5.55 3.38 3.30 3.47 0.95", "O 77 (In2GaZn) 2.60 1.76 3.59 3.30 3.78 0.13", "O 134 (InGaZn) 2.67 5.60 5.65 5.23 5.88 0.31", "Zn 71 (4 O, was 3 O) 2.72 54.1 36.2 36.6 36.6 0.48", "Zn 70 (5 O) 2.81 -17.4 -7.3 -7.4 -7.7 0.52", "O 147 (InGa2) 2.88 5.82 5.94 5.54 6.18 0.62", "O 131 (InGaZn) 2.92 5.23 5.36 4.90 5.64 0.42", "Ga 44 (4 O) 2.94 -19.6 -16.5 -16.4 -17.2 0.57", "O 122 (In2Zn2) 2.98 4.11 1.83 1.74 1.85 0.73", "O 143 (InGa2) 3.02 6.01 4.52 4.26 4.68 0.23", "O 75 (In2GaZn) 3.08 2.28 -1.74 -1.66 -1.85 0.32", "Zn 68 (4 O) 3.12 32.5 43.6 44.5 44.0 0.23", "Zn 66 (4 O) 3.16 -22.4 -28.4 -28.6 -29.8 0.47", "O 101 (InGa2) 3.25 5.05 4.90 4.47 5.17 0.37", "O 148 (InGa3) 3.26 3.62 3.55 3.33 3.71 0.38", "O 138 (Ga3) 3.26 4.45 4.06 3.78 4.24 0.50", "O 92 (Ga2Zn2) 3.38 -2.10 2.21 2.07 2.33 0.73", "O 76 (In3, was In3Zn) 3.47 -1.92 3.86 3.49 4.09 0.44", "O 93 (In2GaZn, was In2Ga) 3.59 4.49 2.50 2.37 2.59 0.69", "In 2 (5 O) 3.66 78 98 98 104 0.50", "O 151 (In2GaZn) 3.92 -2.05 -1.98 -1.86 -2.05 0.69", "O 82 (InGa2Zn, was InGa2) 3.97 5.22 -3.95 -3.81 -4.01 0.39"]}, "run_times": ["r²SCAN ground state, with core levels and field gradients, in VASP, 2 runs (171 to 172 atoms): 720 to 869 s each on 16 vCPUs (AMD EPYC, Intel Xeon).", "LAK ground state, with core levels and field gradients, in VASP (172 atoms): 787 s on 16 vCPUs (Intel Xeon).", "HSE06 ground state, with core levels and field gradients, in VASP (172 atoms): 2,948 s on 16 vCPUs (Intel Xeon)."]}